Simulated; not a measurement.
{"formula": "Ba5Pd2In", "space_group": "I4/mcm", "property": "relaxed structure and formation energy", "method": {"name": "r²SCAN", "program": "dft", "known_error": "On alloys and other crystals with few anions or none in our tests, it missed measured formation enthalpies by 0.05 eV per atom and volumes by 1.5% on average. Its competing phases and elements may have used any of our builds. Put on one zero, their energies agreed within 0.13 meV per atom in nine of ten, but about one magnetic run in fifty ended in another state."}, "notes": ["A learned potential took the relaxation's first steps, and DFT finished it. No distortion of lower symmetry was looked for, except any that an order of spins or orbitals brings, so the crystal may be unstable against one.", "The hull is built from a list of measured and predicted phases of these elements, in the same method. Most of those were relaxed by a learned potential and then loosely by DFT, which in a few left the potential's cell as it was.", "In our tests the cohesive energies of 22 transition metals missed by 0.4 eV per atom on average, and a compound carries its elements' errors in proportion.", "The states at the Fermi level are averaged over about 0.1 eV.", "A label such as Ba1 counts that element's sites, in the structure's order.", "The formation energy is relative to bcc Ba, fcc Pd (ferromagnetic in r²SCAN, unlike the real metal; the moments lower that metal by about 10 meV per Pd atom) and tetragonal In.", "Our list of phases has no other structure of this formula, so none was compared."], "caution": "Some of these results are doubtful; see the notes after them.", "values": {"formation_energy_eV_per_atom": -0.494, "energy_above_hull_meV_per_atom": 0, "cohesive_energy_eV_per_atom": 3.09, "band_gap_eV": 0.0, "states_at_fermi_level_per_eV_per_atom": 0.63, "unenhanced_sommerfeld_coefficient_mJ_per_K2_per_mol_of_atoms": 1.49, "density_g_per_cm3": 5.47, "volume_Å3_per_atom": 38.52, "magnetic_order": "ferromagnetic", "kind_of_order_is_decided_in_this_method": false, "net_moment_μB_per_formula_unit": 0.42, "dimensions_of_bonding": 3, "is_polar": false, "nearest_neighbours_Å": {"Pd–Pd": 2.87, "Ba–Pd": 3.37, "Ba–In": 3.73}, "neighbours": {"Ba1": "4 Pd at 3.50 Å, 8 Ba at 3.91 Å and 2 In at 4.04 Å", "Ba2": "3 Pd (2 at 3.37 and 1 at 3.42 Å), 2 In at 3.73 Å and 4 Ba (2 at 3.91, 1 at 4.18 and 1 at 4.23 Å)", "Pd": "1 Pd at 2.87 Å and 8 Ba (4 at 3.37, 2 at 3.42 and 2 at 3.50 Å)", "In": "10 Ba (8 at 3.73 and 2 at 4.04 Å)"}, "lowest_mixture_of_other_formulas": [{"formula": "Ba2Pd", "space_group": "R3m", "share_of_atoms": 0.75, "formation_energy_eV_per_atom": -0.452, "structure_is_from": "OQMD"}, {"formula": "BaIn", "space_group": "Cmcm", "share_of_atoms": 0.25, "formation_energy_eV_per_atom": -0.579, "structure_is_from": "the Materials Project"}], "energy_above_that_mixture_meV_per_atom": -10}, "structure": {"cell": {"a": 8.732, "c": 16.168}, "sites": [["Ba", "4c", 0, 0, 0], ["Ba", "16l", 0.1714, 0.6714, 0.1355], ["Pd", "8h", 0.3837, 0.8837, 0], ["In", "4a", 0, 0, 0.25]], "relaxed_in": "r²SCAN", "before_relaxation": {"source": "a calculated one from the Alexandria database", "space_group": "I4/mcm", "cell": {"a": 8.821, "c": 16.205}, "sites": [["Ba", "4c", 0, 0, 0], ["Ba", "16l", 0.1705, 0.6705, 0.1356], ["Pd", "8h", 0.3808, 0.8808, 0], ["In", "4a", 0, 0, 0.25]]}}, "notes_on_the_results": {"notes": ["The relaxed crystal is itself among the listed phases, one from Alexandria.", "The magnetic order is undecided, since the lowest states are too close to rank with confidence. DFT often gives a metal weak moments that the real one lacks, so this one's may not be real."]}, "run_times": {"relaxation_and_ground_state": ["The learned potential PET-MAD, first guess at the structure, which DFT may not use (16 atoms): 12 s on 4 vCPUs (AMD EPYC).", "r²SCAN single point, 3 runs (16 atoms): from 17 s (75 k-points, light settings) to 30 s (4×4×4 k-mesh, spin-polarised, light settings) on 4 vCPUs (AMD EPYC), summing to 67 s.", "r²SCAN single point, 7 runs (spin-polarised, light settings): from 12 s (16 atoms, 75 k-points) to 48 s (32 atoms, 32 k-points) on 16 vCPUs (AMD EPYC), summing to 2.5 min.", "r²SCAN relaxation, 5 runs (16 atoms): from 14 s (147 k-points, 2 steps) to 29 s (75 k-points, spin-polarised, 5 steps) on 16 vCPUs (AMD EPYC), summing to 99 s.", "r²SCAN single point with band energies (16 atoms, 147 k-points, bands at 61 k-points, spin-polarised): 44 s on 16 vCPUs (AMD EPYC).", "Together these used 84 vCPU-minutes."]}}